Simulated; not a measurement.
{"formula": "Ba3SrMg4F16", "space_group": "Cm", "property": "Pockels effect", "method": {"name": "r²SCAN perturbation theory for χ⁽²⁾, the Raman tensors, the Born charges and the vibrations at Γ, in a clamped cell at 0 K and at low optical frequency", "program": "The DFT code, with our own scripts for combining those by Veithen, Gonze and Ghosez's formula", "known_error": "In our tests on ten bulk crystals with gaps over 1.5 eV in r²SCAN, a main entry was typically 16% from the measured one and 0.6 to 1.3 times it, but three or four times off against films of AlN and GaN, and other entries were rougher."}, "notes": ["r is in Voigt's notation, with x along a, y along b and z normal to both. Symmetry gives the entries that aren't listed, and all change sign in the inverted crystal.", "Each largest value is over all polarisations of the light and directions of the field. The field's sense, which isn't given, is the one that makes r positive, and its parts' signs follow that.", "A field E changes the refractive index n by −n³rE/2.", "The electrons' and the ions' parts are given for the six largest entries only.", "The remaining notes are on the crystal's structure and ground state.", "The gap of a halide in r²SCAN is typically 25 to 35% too narrow, by our tests."], "structure": {"cell": {"a": 18.437, "b": 4.078, "c": 11.54, "beta": 128.23}, "sites": [["Ba", "2a", 0, 0, 0], ["Ba", "2a", 0.0045, 0, 0.5017], ["Ba", "2a", 0.2978, 0, 0.0508], ["Sr", "2a", 0.3107, 0, 0.5657], ["Mg", "2a", 0.5651, 0, 0.7959], ["Mg", "2a", 0.5645, 0, 0.2948], ["Mg", "2a", 0.7357, 0, 0.2246], ["Mg", "2a", 0.7368, 0, 0.7118], ["F", "2a", 0.0662, 0, 0.2939], ["F", "2a", 0.0724, 0, 0.7984], ["F", "2a", 0.2303, 0, 0.212], ["F", "2a", 0.2334, 0, 0.6995], ["F", "2a", 0.4524, 0, 0.5863], ["F", "2a", 0.4513, 0, 0.0855], ["F", "2a", 0.4791, 0, 0.8396], ["F", "2a", 0.482, 0, 0.3459], ["F", "2a", 0.6193, 0, 0.1908], ["F", "2a", 0.6258, 0, 0.6991], ["F", "2a", 0.6745, 0, 0.0031], ["F", "2a", 0.676, 0, 0.4977], ["F", "2a", 0.8095, 0, 0.4383], ["F", "2a", 0.8153, 0, 0.9257], ["F", "2a", 0.846, 0, 0.2355], ["F", "2a", 0.8474, 0, 0.7217]], "relaxed_in": "r²SCAN", "starting_structure": "a calculated one from the Materials Project"}, "values": {"largest_r_pm_per_V": 1.84, "largest_n3r_pm_per_V": 5.96, "largest_n3r_over_the_permittivity_along_the_field_pm_per_V": 0.42, "of_the_largest_r": {"light_polarised": "at θ = 3° from z and φ = 180° from x", "field": "at θ = 80° from z and φ = 0° from x", "electrons_part_pm_per_V": 0.0, "ions_part_pm_per_V": 1.84, "clamped_permittivity_along_the_field": 17.3, "vibrations_that_give_most": [{"frequency_cm-1": 45, "part_pm_per_V": 1.53, "kinetic_energy": "64% on Ba and 31% on F"}, {"frequency_cm-1": 62, "part_pm_per_V": 0.41, "kinetic_energy": "72% on Ba and 19% on F"}, {"frequency_cm-1": 112, "part_pm_per_V": -0.4, "kinetic_energy": "56% on F and 28% on Ba"}]}, "of_the_largest_n3r_over_the_permittivity": {"light_polarised": "at θ = 12° from z and φ = 180° from x", "field": "at θ = 58° from z and φ = 180° from x", "refractive_index": 1.482, "r_pm_per_V": 1.38, "electrons_part_pm_per_V": 0.02, "ions_part_pm_per_V": 1.36, "clamped_permittivity_along_the_field": 10.6, "vibrations_that_give_most": [{"frequency_cm-1": 45, "part_pm_per_V": 0.76, "kinetic_energy": "64% on Ba and 31% on F"}, {"frequency_cm-1": 102, "part_pm_per_V": 0.39, "kinetic_energy": "67% on F and 15% on Ba"}]}, "r_pm_per_V": {"r31": -1.8, "r13": 0.67, "r23": 0.67, "r62": 0.36, "r33": -0.36, "r11": 0.34, "r53": -0.23, "r51": 0.15, "r21": 0.13, "r42": -0.05}, "electrons_parts_pm_per_V": {"r31": -0.01, "r13": 0.0, "r23": -0.01, "r62": 0.06, "r33": 0.03, "r11": -0.02}, "ions_parts_pm_per_V": {"r31": -1.79, "r13": 0.67, "r23": 0.68, "r62": 0.3, "r33": -0.39, "r11": 0.36}, "refractive_indices_for_light_polarised": {"at θ = 53° from z and φ = 0° from x": 1.466, "at θ = 37° from z and φ = 180° from x": 1.485, "along b": 1.493}}, "ground_state": {"method": "r²SCAN", "program": "dft", "energy_above_hull_meV_per_atom": 14, "magnetic_order": "none"}, "notes_on_the_results": {"notes": ["The electrons' response keeps r²SCAN's own gap, which is about 7.8 eV on its k-mesh, though a mesh can miss the band edges. The cell is clamped, as above its acoustic resonances, so the part that a piezoelectric strain adds is left out.", "An assumed error of 0.06 eV/Å² in the force constants could change the largest r by about 0.36 pm/V.", "The product n³r is largest for about the same light and field as r.", "An assumed error of 0.06 eV/Å² in the force constants could change the r in the largest n³r over the permittivity by about 0.20 pm/V."]}, "run_times": {"this_property": ["r²SCAN DFPT Raman tensors and χ⁽²⁾ with their ground state (24 atoms, 32 k-points, 50-point k-mesh for the density and further k-points of its own for the field's response): 48 s on 16 vCPUs (AMD EPYC).", "r²SCAN DFPT Γ-point phonons, permittivity and Born charges with their ground state (24 atoms, 24 k-points, further k-points of its own for the field's response): 56 s on 16 vCPUs (AMD EPYC).", "Together these used 28 vCPU-minutes."]}}